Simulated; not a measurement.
{"formula": "LaCu2GeN", "space_group": "Cmcm", "property": "plasma frequency and Fermi velocity", "method": {"name": "r²SCAN", "program": "The DFT code and BoltzTraP2 26.3.1", "known_error": "In our tests on 28 metals, its plasma frequencies missed the measured ones by 13% in the median and were mostly too high, most of all in the magnets Fe and FeSn, at 1.7 and 2.6 times the measured."}, "notes": ["BoltzTraP2 interpolated the bands from 228 irreducible k-points. The sums over the Fermi surface are at 300 K, without spin–orbit coupling. The plasma frequency is Drude's, unscreened. All electrons are taken to have one mean free path λ, which isn't calculated. Correlations that make electrons heavier are left out."], "values": {"plasma_frequency_eV": 4.43, "rms_fermi_velocity_1e5_m_per_s": 5.84, "resistivity_times_mean_free_path_1e-16_ohm_m2": 15.8, "lowest_plasma_frequency_eV": 3.86, "highest_plasma_frequency_eV": 5.32, "resistivity_times_mean_free_path_along_best_axis_1e-16_ohm_m2": 11.4, "resistivity_times_mean_free_path_along_worst_axis_1e-16_ohm_m2": 20.5}, "structure": {"cell": {"a": 3.731, "b": 11.819, "c": 7.045}, "sites": [["La", "4c", 0, 0.4608, 0.25], ["Cu", "8f", 0, 0.1651, 0.0571], ["Ge", "4c", 0, 0.7337, 0.25], ["N", "4a", 0, 0, 0]], "relaxed_in": "r²SCAN", "starting_structure": "a calculated one from the Alexandria database"}, "ground_state": {"method": "r²SCAN", "program": "dft", "energy_above_hull_meV_per_atom": 108, "magnetic_order": "none"}, "notes_on_the_results": {"notes": ["The plasma frequency is 5.32 eV along a, 3.95 along b and 3.86 along c, with a root mean square of 4.43. On their own k-mesh, these sums have 0.34 states per eV and atom at the Fermi level.", "The resistivity times λ is 11.4 × 10⁻¹⁶ Ω m² along a, 18.8 along b and 20.5 along c, with a harmonic mean of 15.8."]}, "run_times": {"this_property": ["r²SCAN single point with band energies, 3 runs (10 atoms, 288 k-points): from 6 s (bands at 102 k-points) to 28 s (bands at 320 k-points) on 16 vCPUs, summing to 48 s.", "BoltzTraP2, band interpolation and Boltzmann transport, 2 runs (10 atoms, 4 bands): 5 s (102 irreducible k-points) and 6 s (228 irreducible k-points) on 4 vCPUs (AMD EPYC).", "Together these used 14 vCPU-minutes."]}}